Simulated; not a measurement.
{"material": "amorphous SiO₂/largely crystalline HfO₂ with an oxide layer of 50% Po and 50% Th", "family": "dipole layers between amorphous silica and largely crystalline hafnia", "design": {"dopant": "Th", "codopant": "Po", "share": 50}, "added_cations_1e14_per_cm2": {"Po": 3.63, "Th": 3.63}, "method": "Learned potentials made this structure. NEP89 quenched the two films, and PET-MAD relaxed them, and then, with every mass set to 25 u, melted the middle of the stack at 5000 K, held it at 3200 K for 4.5 ps, cooled it to 1400 K in 9 ps and then to 100 K, and relaxed it. r²SCAN at 500 eV (PAW, Γ point, dipole correction) then relaxed it for up to 12 steps, towards 0.12 eV/Å. Atoms tagged 0 stayed where the potentials put them, and those tagged 2 moved as one body. The undoped stacks' and crystalline oxides' values were calculated beforehand in the DFT code, with the same PAW files. A threshold shift is the vacuum step of a blank, which is the same stack with a layer of HfO₂, less this stack's.", "check_against_measurements": "This method missed its check: for six elements, differences between mean shifts were 0.32 V off, where 0.25 was allowed and predicting no change gives 0.44. That supports a large change's direction, and not its size. The other quantities are unchecked. No measured shift was compared for Po. No measured shift was compared for Th.", "limits": "There is no silicon channel, gate metal or fixed charge, and the layer was put at the interface by hand. The potentials have no explicit long-range electrostatics. PET-MAD's energies favour large dipoles more than r²SCAN's do, so it probably exaggerates differences between layers. The slab's free faces can set its gap. The melt's height is fixed by an assumed volume for each oxide, which the added thickness mostly repeats.", "note": "This is one small glass. Its step scatters from glass to glass by 0.6 to 1.2 V, depending on the layer, so only the mean of many is a prediction. A state's shares are as the DFT code divides it among the atoms, and another division would give other shares.", "zero_of_the_shifts": "The blank only adds HfO₂ to HfO₂, which should shift nothing, yet its vacuum step lies 0.26 ± 0.05 V from that of the stack with no layer, for an unknown cause. So the zero of these shifts is unsure by about that much, and those from the blank were mostly more negative than the measured ones.", "threshold_shift_of_all_cells_V": {"mean": -0.834, "standard_error": 0.07, "cells": 127, "mean_from_the_stack_with_no_layer": -0.569}, "r2SCAN": {"vacuum_step_hafnia_less_silica_eV": -0.497, "slab_gap_eV": 2.534, "highest_filled_state_shares": {"O": 0.94, "Si": 0.0, "Hf": 0.04, "Po": 0.0, "Th": 0.02}, "lowest_empty_state_shares": {"O": 0.46, "Si": 0.01, "Hf": 0.01, "Po": 0.51, "Th": 0.01}, "threshold_shift_V": -1.062, "largest_force_left_eV_per_angstrom": 0.649, "dopants": {"Po": {"effective_coordination_number": 3.9, "oxygen_bond_angstrom": 2.093, "share_of_its_oxygens_on_Si": 0.36, "share_of_its_oxygens_on_Hf": 0.29}, "Th": {"effective_coordination_number": 5.88, "oxygen_bond_angstrom": 2.355, "share_of_its_oxygens_on_Si": 0.29, "share_of_its_oxygens_on_Hf": 0.52}}, "Si_O_Si_bridges": 43, "oxygens_on_one_Si": 10, "O_O_bonds": 0}, "structure_from_the_learned_potentials": {"cell_angstrom": [10.5, 10.5, 30.0], "elements": "O O Si O O O O Si Si O O Si O O O Si O O Si Si Si O O Si O O O Si O O Si Si O O O O O Si Si O O O Si Si O O Si O O Si O O O O O O O O O Si O Si Si O O O O Si Si O O Si O Hf O Hf O Hf Hf O O Hf Hf O O O O Hf O O O O O O O Hf O Hf O Hf O Hf O O Hf O O Hf O O O Hf O Hf O O O O O Hf O O O Hf O O O O Hf Hf O Hf Hf Hf O O O Hf O O O O O Hf O O O O O Po O O Po O Th Po O O Po O O Th Th Th O O O O", "tags": "011101000101001110010010000011001100010010101110111010100001101011110111112211121121222211222112111112122111222222221111121112121221121222211222111111111111111111111111", "positions_angstrom": [[2.293, 9.936, 7.341], [7.617, 0.631, 10.349], [9.919, 5.661, 13.499], [4.758, 4.596, 18.814], [10.026, 10.475, 7.546], [8.446, 7.295, 9.924], [7.614, 9.796, 6.238], [3.198, 8.731, 6.747], [0.568, 2.601, 8.814], [4.147, 1.403, 12.597], [9.346, 1.275, 5.45], [3.594, 1.048, 11.131], [1.461, 1.271, 8.822], [9.196, 4.045, 5.581], [5.032, 5.15, 15.83], [7.124, 6.281, 9.777], [4.943, 6.444, 13.392], [6.15, 9.936, 8.393], [1.002, 10.329, 8.241], [4.494, 5.204, 14.351], [3.392, 6.002, 7.623], [3.493, 7.612, 7.9], [7.058, 5.085, 12.919], [0.441, 7.893, 5.947], [5.853, 1.203, 6.432], [0.282, 7.858, 7.588], [1.754, 5.787, 7.69], [6.083, 5.442, 6.889], [6.193, 6.769, 11.054], [4.852, 0.238, 10.461], [0.398, 6.431, 8.399], [9.341, 2.633, 6.37], [7.563, 4.732, 10.098], [1.881, 3.058, 13.518], [2.081, 8.043, 5.675], [0.166, 2.857, 7.272], [4.703, 9.292, 6.265], [2.991, 3.966, 9.91], [6.062, 10.117, 6.777], [10.09, 9.16, 5.365], [4.695, 9.22, 15.193], [6.029, 2.026, 8.892], [2.163, 4.518, 12.903], [9.2, 10.286, 6.141], [0.859, 9.408, 9.536], [1.439, 3.794, 9.441], [0.754, 9.9, 11.058], [9.614, 5.577, 7.803], [10.118, 0.511, 11.39], [4.978, 2.202, 13.735], [9.68, 2.328, 9.602], [6.267, 6.156, 8.332], [9.343, 4.236, 13.983], [4.55, 5.86, 6.422], [3.505, 2.435, 10.244], [10.116, 6.56, 5.435], [7.469, 5.895, 6.115], [5.995, 3.833, 6.892], [8.076, 2.392, 7.35], [6.171, 0.54, 9.57], [0.072, 8.522, 11.666], [9.087, 5.544, 6.226], [8.98, 1.466, 10.765], [3.85, 4.76, 8.593], [9.206, 6.382, 12.2], [8.574, 10.291, 15.578], [2.939, 4.65, 11.411], [9.769, 7.235, 10.959], [6.465, 2.39, 7.375], [4.758, 3.803, 13.475], [0.4, 6.541, 9.99], [6.405, 6.611, 12.686], [6.414, 5.008, 20.998], [8.071, 0.761, 20.536], [4.654, 0.496, 22.625], [8.146, 1.757, 24.204], [7.412, 6.189, 16.817], [1.061, 5.709, 20.445], [3.056, 3.424, 18.911], [6.392, 2.908, 24.633], [6.436, 8.963, 17.164], [6.391, 8.714, 19.089], [9.892, 4.343, 23.102], [7.866, 4.134, 18.859], [4.653, 5.745, 22.62], [9.899, 0.467, 24.578], [1.143, 0.501, 22.621], [4.648, 7.005, 24.201], [10.338, 3.802, 16.592], [4.815, 7.423, 19.334], [9.902, 8.158, 24.631], [8.149, 8.473, 22.818], [4.651, 8.472, 22.813], [6.306, 9.733, 20.941], [8.866, 1.783, 17.43], [4.647, 1.758, 24.204], [1.646, 6.898, 18.79], [4.596, 5.772, 20.529], [6.577, 2.045, 13.558], [6.354, 4.654, 17.349], [1.088, 9.496, 19.177], [1.144, 1.758, 24.203], [9.927, 5.541, 18.73], [1.143, 3.225, 22.811], [1.145, 7.008, 24.198], [2.942, 9.807, 20.983], [1.176, 3.936, 19.376], [9.847, 3.35, 18.581], [6.403, 0.467, 24.576], [4.646, 3.219, 22.809], [2.895, 5.716, 24.563], [9.899, 9.595, 23.105], [8.142, 5.751, 22.621], [2.894, 4.338, 23.099], [8.143, 3.224, 22.814], [1.138, 5.748, 22.618], [2.294, 7.624, 16.199], [3.038, 4.504, 20.871], [9.859, 9.904, 20.985], [9.707, 8.422, 19.431], [2.843, 7.03, 20.937], [2.896, 8.155, 24.629], [9.863, 4.455, 21.045], [4.63, 0.7, 20.546], [9.723, 8.039, 17.388], [6.397, 5.716, 24.577], [2.404, 4.325, 17.131], [6.396, 8.157, 24.635], [2.895, 8.367, 19.52], [6.402, 9.591, 23.107], [8.154, 0.5, 22.623], [1.047, 0.734, 20.245], [8.318, 5.546, 20.346], [6.395, 4.342, 23.104], [8.215, 9.914, 19.037], [9.894, 2.909, 24.631], [2.896, 0.466, 24.572], [8.148, 7.005, 24.205], [2.895, 2.907, 24.629], [4.491, 9.978, 18.848], [6.311, 1.702, 20.228], [1.148, 8.475, 22.807], [9.893, 5.717, 24.573], [2.899, 9.591, 23.104], [9.72, 1.842, 20.175], [3.792, 2.043, 17.625], [0.249, 1.286, 15.374], [0.858, 5.438, 12.778], [7.199, 7.687, 13.545], [4.785, 0.385, 16.758], [9.936, 6.646, 14.808], [10.046, 7.055, 20.795], [2.748, 9.0, 14.894], [2.699, 10.493, 16.346], [8.586, 2.498, 15.065], [6.76, 3.566, 11.636], [2.927, 1.781, 20.26], [2.87, 5.269, 14.221], [10.061, 0.196, 17.01], [7.775, 7.377, 19.604], [8.548, 2.573, 11.892], [0.616, 6.09, 16.871], [2.02, 2.644, 15.797], [7.895, 8.007, 15.687], [2.246, 0.087, 11.383], [0.947, 1.646, 18.284], [4.283, 1.776, 15.11], [6.941, 3.175, 16.238]]}, "structure_after_r2SCAN": {"cell_angstrom": [10.5, 10.5, 30.0], "elements": "O O Si O O O O Si Si O O Si O O O Si O O Si Si Si O O Si O O O Si O O Si Si O O O O O Si Si O O O Si Si O O Si O O Si O O O O O O O O O Si O Si Si O O O O Si Si O O Si O Hf O Hf O Hf Hf O O Hf Hf O O O O Hf O O O O O O O Hf O Hf O Hf O Hf O O Hf O O Hf O O O Hf O Hf O O O O O Hf O O O Hf O O O O Hf Hf O Hf Hf Hf O O O Hf O O O O O Hf O O O O O Po O O Po O Th Po O O Po O O Th Th Th O O O O", "tags": "011101000101001110010010000011001100010010101110111010100001101011110111112211121121222211222112111112122111222222221111121112121221121222211222111111111111111111111111", "positions_angstrom": [[2.293, 9.936, 7.341], [7.617, 0.633, 10.342], [9.917, 5.693, 13.32], [4.71, 4.642, 18.526], [10.026, 10.475, 7.546], [8.45, 7.396, 9.832], [7.614, 9.796, 6.238], [3.198, 8.731, 6.747], [0.568, 2.601, 8.814], [4.103, 1.522, 12.526], [9.346, 1.275, 5.45], [3.574, 1.077, 11.091], [1.461, 1.271, 8.822], [9.196, 4.045, 5.581], [4.946, 5.294, 15.677], [7.166, 6.328, 9.726], [4.92, 6.628, 13.284], [6.15, 9.936, 8.393], [1.002, 10.329, 8.241], [4.409, 5.384, 14.209], [3.392, 6.002, 7.623], [3.493, 7.612, 7.9], [6.973, 5.177, 12.83], [0.441, 7.893, 5.947], [5.853, 1.203, 6.432], [0.282, 7.858, 7.588], [1.754, 5.787, 7.69], [6.083, 5.442, 6.889], [6.164, 6.814, 10.93], [4.841, 0.25, 10.453], [0.398, 6.431, 8.399], [9.341, 2.633, 6.37], [7.656, 4.806, 10.062], [1.923, 3.182, 13.458], [2.081, 8.043, 5.675], [0.166, 2.857, 7.272], [4.703, 9.292, 6.265], [2.983, 3.975, 9.868], [6.062, 10.117, 6.777], [10.09, 9.16, 5.365], [4.738, 9.335, 14.958], [6.029, 2.026, 8.892], [2.158, 4.62, 12.787], [9.2, 10.286, 6.141], [0.848, 9.424, 9.539], [1.423, 3.807, 9.424], [0.744, 9.934, 11.057], [9.614, 5.577, 7.803], [10.115, 0.552, 11.392], [4.908, 2.388, 13.624], [9.672, 2.318, 9.576], [6.267, 6.156, 8.332], [9.259, 4.324, 13.807], [4.55, 5.86, 6.422], [3.486, 2.44, 10.17], [10.116, 6.56, 5.435], [7.469, 5.895, 6.115], [5.995, 3.833, 6.892], [8.076, 2.392, 7.35], [6.169, 0.542, 9.575], [0.044, 8.567, 11.655], [9.087, 5.544, 6.226], [8.966, 1.49, 10.757], [3.85, 4.76, 8.593], [9.141, 6.434, 12.083], [8.455, 10.377, 15.404], [2.971, 4.719, 11.314], [9.745, 7.31, 10.893], [6.465, 2.39, 7.375], [4.644, 3.974, 13.352], [0.4, 6.593, 9.975], [6.374, 6.719, 12.559], [6.398, 5.049, 20.674], [8.097, 0.724, 20.194], [4.659, 0.479, 22.288], [8.151, 1.74, 23.866], [7.414, 6.192, 16.478], [1.022, 5.808, 20.195], [3.028, 3.46, 18.671], [6.397, 2.892, 24.295], [6.437, 9.033, 16.882], [6.438, 8.714, 18.789], [9.897, 4.326, 22.764], [7.826, 4.181, 18.576], [4.658, 5.728, 22.282], [9.904, 0.45, 24.241], [1.148, 0.484, 22.283], [4.653, 6.988, 23.864], [10.291, 3.86, 16.364], [4.846, 7.471, 19.024], [9.907, 8.141, 24.293], [8.154, 8.456, 22.48], [4.656, 8.455, 22.475], [6.347, 9.743, 20.598], [8.802, 1.881, 17.269], [4.652, 1.741, 23.866], [1.189, 7.248, 18.65], [4.586, 5.812, 20.204], [6.506, 2.245, 13.382], [6.332, 4.698, 17.109], [1.121, 9.692, 18.791], [1.149, 1.741, 23.865], [9.812, 5.647, 18.422], [1.148, 3.208, 22.474], [1.15, 6.992, 23.86], [2.991, 9.764, 20.614], [1.178, 4.193, 18.967], [9.81, 3.425, 18.388], [6.408, 0.45, 24.238], [4.651, 3.202, 22.472], [2.9, 5.699, 24.226], [9.904, 9.578, 22.767], [8.147, 5.734, 22.283], [2.9, 4.322, 22.761], [8.148, 3.207, 22.476], [1.143, 5.732, 22.28], [2.583, 7.746, 16.497], [3.037, 4.51, 20.583], [9.889, 9.858, 20.648], [9.87, 8.347, 19.112], [2.824, 7.024, 20.454], [2.901, 8.139, 24.292], [9.848, 4.435, 20.675], [4.63, 0.726, 20.213], [9.736, 8.139, 16.988], [6.402, 5.699, 24.24], [2.433, 4.326, 16.814], [6.401, 8.14, 24.297], [2.878, 8.444, 19.071], [6.407, 9.574, 22.769], [8.159, 0.483, 22.285], [1.057, 0.793, 19.974], [8.289, 5.608, 20.068], [6.4, 4.325, 22.766], [8.33, 9.932, 18.66], [9.899, 2.892, 24.293], [2.901, 0.449, 24.234], [8.153, 6.988, 23.868], [2.9, 2.89, 24.292], [4.502, 10.012, 18.499], [6.333, 1.672, 19.86], [1.153, 8.458, 22.47], [9.898, 5.7, 24.236], [2.904, 9.574, 22.767], [9.742, 1.853, 19.915], [3.879, 2.023, 17.532], [0.15, 1.279, 15.146], [0.792, 5.408, 12.515], [7.215, 7.835, 13.3], [4.867, 0.478, 16.545], [10.074, 6.692, 14.604], [9.95, 7.047, 20.605], [2.822, 8.896, 14.904], [2.753, 10.552, 16.135], [8.563, 2.582, 14.93], [6.778, 3.664, 11.554], [2.91, 1.825, 20.056], [2.792, 5.571, 14.003], [9.901, 0.222, 16.815], [7.831, 7.405, 19.232], [8.522, 2.625, 11.836], [0.626, 6.063, 16.665], [1.956, 2.522, 15.696], [7.916, 8.062, 15.458], [2.24, 0.104, 11.376], [0.993, 1.825, 18.024], [4.28, 1.929, 15.008], [6.805, 3.174, 16.018]]}, "run_times": ["melt and quench of 2 cells with the learned potential PET-MAD, 64 runs (168 atoms): 4,283 to 6,099 s each on 4 vCPUs (AMD EPYC).", "r²SCAN relaxation, 128 runs (168 atoms): 510 to 3,477 s each on 16 vCPUs (AMD EPYC, Intel Xeon).", "HSE06 single point, 4 runs (168 atoms): 760 to 1,526 s each on 16 vCPUs (AMD EPYC, Intel Xeon)."]}